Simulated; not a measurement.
{"formula": "ScFe2", "space_group": "P6_3/mmc", "property": "relaxed structure and ground state", "method": {"name": "r²SCAN+D4", "program": "dft", "in_general": "The crystal is relaxed with density functional theory in a plane-wave PAW code, using r²SCAN+D4, with spin. That is r²SCAN, a meta-GGA functional, with the D4 correction for dispersion forces. DFT starts from a learned potential's guess (PET-MAD or PET-OMat) where that lies near the starting structure, and from the starting structure too where the guess goes far. A few collinear magnetic orders are tried wherever a moment survives, and the relaxation keeps the starting symmetry unless such an order lowers it. All this is at 0 K, for perfectly ordered crystals, without zero-point energy, spin–orbit coupling or a Hubbard U. D4 adds an attraction between pairs of atoms, whose strength goes by their elements, their numbers of neighbours and their estimated charges, and a term for triples. For many elements the pairs' strength can change abruptly with the number of neighbours, which put steps of up to 40 meV per atom in the energies of their measured crystals as we scaled the cells. Such steps turned up with Be, Na, Mg, K, Ca, Cr, Mn, Fe, Co, Ni, Rb, Sr, Tc, Ru, Pd, In, Sn, Cs, Ba, Eu, Re, Os, Tl and Pb, though seldom with some of them. Smaller ones, of up to about 7 meV per atom, also turned up with some of the other elements, most often Mo and W.", "caveats": ["In our tests, without D4, r²SCAN made most magnetic metals' net moments too large, a few by over half. A weak moment can be several times too large, and even a large one may not be real.", "r²SCAN puts the magnetic metals Cr, Fe and Co too low in energy beside many of their compounds, so one that has been made can seem unstable, most of all where that element is among its competing phases. In our tests, the formation energies of CoSb, Co₂P, Zr₂Co, HfCo₂, FeGe, FeSi and Cr₃Si lay about 0.1 to 0.2 eV per atom above measured ones, but those of Pt's alloys with Cr or Fe (CrPt₃, FePt, FePt₃ and Fe₃Pt) lay about as far below."]}, "notes": ["r²SCAN puts the magnetic metals Cr, Fe and Co too low in energy beside many of their compounds, so one that has been made can seem unstable, most of all where that element is among its competing phases. In our tests, the formation energies of CoSb, Co₂P, Zr₂Co, HfCo₂, FeGe, FeSi and Cr₃Si lay about 0.1 to 0.2 eV per atom above measured ones, but those of Pt's alloys with Cr or Fe (CrPt₃, FePt, FePt₃ and Fe₃Pt) lay about as far below.", "In our tests, without D4, r²SCAN made most magnetic metals' net moments too large, a few by over half. A weak moment can be several times too large, and even a large one may not be real.", "The dispersion term of r²SCAN+D4 can change abruptly with an atom's number of neighbours. As we scaled measured crystals' cells, this put steps of up to 39 meV per atom in the energies of some with Fe. We didn't check this crystal or its elements' references for such a step. One could make its cell and energy wrong."], "structure": {"cell": {"a": 4.972, "c": 8.108}, "sites": [["Sc", "4f", "1/3", "2/3", 0.0632], ["Fe", "2a", 0, 0, 0], ["Fe", "6h", 0.8329, 0.6658, 0.25]], "relaxed_in": "r²SCAN+D4", "starting_structure": "a calculated one from the Materials Project", "before_relaxation": {"space_group": "P6_3/mmc", "cell": {"a": 4.988, "c": 8.138}, "sites": [["Sc", "4f", "1/3", "2/3", 0.0633], ["Fe", "2a", 0, 0, 0], ["Fe", "6h", 0.8331, 0.6662, 0.25]]}}, "values": {"volume_Å3_per_atom": 14.46, "density_g_per_cm3": 5.99, "formation_energy_eV_per_atom": -0.149, "band_gap_eV": 0.0, "magnetic_order": "ferrimagnetic", "net_spin_moment_μB_per_formula_unit": 3.4, "largest_atomic_spin_moment_μB": 2.46}, "notes_on_the_results": {"notes": ["Relaxed ScFe₂: space group P6_3/mmc, 12 atoms in the primitive cell, 14.46 Å³ per atom, 5.99 g/cm³", "Neighbours: Sc has 12 Fe (9 at 2.91 and 3 at 2.92 Å) and 4 Sc (1 at 3.03 and 3 at 3.05 Å). Fe1 has 6 Fe at 2.49 Å and 6 Sc at 2.92 Å [icosahedron]. Fe2 has 6 Fe (2 at 2.48 and 4 at 2.49 Å) and 6 Sc at 2.91 Å [icosahedron].", "Formation energy: −0.149 eV per atom, from hcp Sc (space group P6_3/mmc, ferromagnetic in r²SCAN+D4, unlike the real metal; the moments lower it by about 40 meV per atom) and ferromagnetic bcc Fe (space group Im-3m).", "Magnetism: ferrimagnetic, with a net moment of 3.40 μB per formula unit (μ₀M = 0.913 T). The moments within atomic spheres, whose radii are about 0.4 of each atom's shortest bond and so grow with it, are Sc −0.72, Fe1 2.46, Fe2 2.46 μB.", "This is the lowest state found from 12 collinear starts. On the structure relaxed from parallel spins, rougher runs with fewer k-points give the states these energies in meV per Fe, by the share of pairs that are opposed: parallel on Fe1 and Fe2 with Sc opposed, 0; 1/3 of Fe2–Fe2 at 2.49 Å and none of Fe1–Fe2 at 2.49 Å, +120; none of Fe2–Fe2 at 2.49 Å and half of Fe1–Fe2 at 2.49 Å, +153. With each relaxed and with the full k-points, the best other state whose large spins aren't parallel lies 105 meV per Fe higher. The list leaves out further states, from +189 up.", "Band gap (r²SCAN+D4): none, so it is a metal. The density of states at the Fermi level, averaged over about 0.1 eV, is 0.66 per eV per atom. Its spin polarisation is 46%, in favour of the minority spin."]}, "run_times": {"this_calculation": ["r²SCAN+D4 single point, 3 runs (12 atoms, spin-polarised): from 20 s to 50 s (both of those: 245 k-points, light settings) on 4 vCPUs (AMD EPYC), summing to 91 s.", "r²SCAN+D4 relaxation, 3 runs (spin-polarised): from 8 s (12 atoms, 320 k-points, 5 steps) to 60 s (24 atoms, 128 k-points, 6 steps) on 16 vCPUs, summing to 99 s.", "r²SCAN+D4 single point, 4 runs (12 atoms, light settings): from 10 s (245 k-points) to 23 s (245 k-points, spin-polarised) on 4 vCPUs (AMD EPYC), summing to 62 s.", "r²SCAN+D4 single point, 9 runs (spin-polarised): from 9 s (12 atoms, 245 k-points, light settings) to 87 s (24 atoms, 120 k-points, light settings) on 16 vCPUs, summing to 4.9 min.", "r²SCAN+D4 single point with band energies (12 atoms, 600 k-points, bands at 125 k-points, spin-polarised): 51 s on 16 vCPUs (AMD EPYC).", "Together these used 2.2 vCPU-hours."]}}